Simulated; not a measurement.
{"formula": "BaC2", "space_group": "I4/mmm", "property": "large polarons", "method": {"name": "r²SCAN, by Fröhlich's model and Feynman's solution of it, from the band masses, the Born charges and the vibrations at Γ", "program": "dft", "known_error": "In our tests on six simple semiconductors and halides, the electrons' coupling lay within 20% of the value that follows from measurements in five (listed by Devreese, arXiv:cond-mat/0004497) and was half of it in CuCl (whose measured phonon we took from memory), and holes, edges of d or f bands and compounds of Pb, Bi or Po weren't tested."}, "notes": ["Masses are in electron masses, at the polar phonons' energy from each band edge, and α is the Fröhlich coupling. The model leaves out short-range forces, which can trap a carrier whatever its α.", "Here k is in the reciprocal vectors of the cell that is given.", "The remaining notes are on the crystal's structure and ground state.", "A real form can lie above another if it is made at high pressure or temperature. DFT can also misrank two forms, as r²SCAN puts rutile above anatase, and hcp Co above bcc.", "The gap in r²SCAN is typically 20 to 30% too narrow, by our tests."], "structure": {"cell": {"a": 4.378, "c": 7.243}, "sites": [["Ba", "2a", 0, 0, 0], ["C", "4e", 0, 0, 0.4134]], "relaxed_in": "r²SCAN", "starting_structure": "a calculated one from the Materials Project"}, "values": {"electron_frohlich_coupling": 2.96, "electron_polaron_binding_meV": 117, "electron_polaron_mass_m_e": 1.0, "hole_frohlich_coupling": 8.08, "hole_polaron_binding_meV": null, "hole_polaron_mass_m_e": null, "mean_longitudinal_polar_phonon_meV": 38}, "ground_state": {"method": "r²SCAN", "program": "dft", "energy_above_hull_meV_per_atom": 51, "magnetic_order": "none"}, "notes_on_the_results": {"notes": ["ε∞ is 3.30 and ε₀ is 10.7, and 1/ε∞ − 1/ε₀, as a mean over directions, is 0.210. The longitudinal polar modes that screen most lie at about 38 meV.", "Electrons, at the zone-boundary point k = (0.5, 0.5, 0): the conductivity mass is 0.51, and α uses ⟨√m⟩² = 0.55. Summed over the polar modes, α is 2.96, and with a mean phonon of 38 meV the length √(ħ/2mω) is 13.5 Å. The polaron is bound by 117 meV, and its mass is 1.0. By direction and band, the masses run from about 0.39 to 1.3 or more, so one mass stands for them only roughly.", "Holes, at a point near k = (0.3, 0.03, 0.58): the conductivity mass is 1.5, and α uses ⟨√m⟩² = 3.8. Summed over the polar modes, α is 8.08, and with a mean phonon of 38 meV the length √(ħ/2mω) is 5.1 Å. The polaron is bound by 374 meV, and its mass is 230. With the band's anisotropy, the coupling adds to the polaron's mass, to first order, as α = 15.28 would in a round band. By direction and band, the masses run from about 0.51 to 49 or more, so one mass stands for them only roughly. The polaron's binding and mass count as no value, since so strongly coupled a carrier may well trap itself and hop, which a large polaron's model doesn't describe.", "Each band within 0.12 eV of an edge is calculated out to 0.4 Å⁻¹ from it, and interpolated smoothly between the calculated directions. The conductivity mass is from the carriers' mean squared speed in those bands, by Boltzmann's weights. Their kT is set to two fifths of the phonons' energy, so that a parabolic band's current would be carried at that energy.", "For the coupling and the range of masses, a band is taken as a parabola in each direction, which understates α and the polaron's mass where it flattens further out. Where it doesn't reach the phonons' energy, the parabola is fitted where it comes nearest to that, and is rough. In the coupling, a split-off band counts by its Boltzmann factor at 300 K, or is left out if it's over 0.04 eV away and flat in some direction. A polaron's mass is the conductivity mass times the factor that Feynman's whole solution gives for the ellipsoid that best fits its band.", "The remaining notes are on the crystal's structure and ground state.", "Another structure of this formula, one from the Materials Project in space group C2/c, lies 6 meV per atom below the crystal."]}, "run_times": {"this_property": ["r²SCAN DFPT Γ-point phonons, permittivity and Born charges with their ground state (3 atoms, 200 k-points, further k-points of its own for the field's response): 14 s on 4 vCPUs (AMD EPYC).", "r²SCAN single point with band energies, 5 runs (3 atoms, 128 k-points): from 3 s (bands at 15 k-points) to 7 s (bands at 393 k-points) on 4 vCPUs (AMD EPYC), summing to 23 s.", "r²SCAN single point with band energies, 10 runs (3 atoms, 128 k-points): from 2 s to 12 s (both of those: bands at 15 k-points) on 4 vCPUs (Intel Xeon), summing to 54 s.", "Together these used 6.1 vCPU-minutes."]}}